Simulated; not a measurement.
{"formula": "YSc2N3", "space_group": "P-3m1", "property": "point defect", "of": {"defect": "interstitial Sc"}, "method": {"name": "HSE06 supercell at one k-point, with the atoms held where r²SCAN left them after a search in PBEsol, and corrected for its size", "program": "VASP 6.6.1, with our DFT code for the band gap and the permittivities, and pydefect 0.10.1 for the correction"}, "notes": ["Charges from +3 to +1 were calculated, in a supercell of 54 atoms whose images lie 9.8 Å apart. There, at one mean-value k-point, away from Γ, VASP relaxed six defect structures with PBEsol, and then, with r²SCAN, the best at each charge that the defect held. A relaxation stops, often at its first step in the second functional, once it is predicted to gain under 4 meV more in the first or 8 meV in the second, and that gain is counted. One that runs out of steps may have up to 50 meV left. The size correction (after Kumagai and Oba) uses a static permittivity of 59.", "Only its likeliest places were calculated, so a lower one may have been missed. Only the nearest neighbours are listed, so longer bonds may be left out.", "A shallow level's depth isn't the hybrid's own, since the model takes its mass and permittivity from the study in r²SCAN."], "caution": "Some of these results are doubtful; see the notes after them.", "structure": {"cell": {"a": 3.278, "c": 8.029}, "sites": [["Y", "1a", 0, 0, 0], ["Sc", "2d", "1/3", "2/3", 0.3404], ["N", "1b", 0, 0, 0.5], ["N", "2d", "1/3", "2/3", 0.8198]], "relaxed_in": "r²SCAN", "starting_structure": "a calculated one from the Open Quantum Materials Database"}, "values": {"host_band_gap_eV": 0.91, "stable_charges": [3, 2, 1, 0], "further_charges_may_be_stable": true, "transition_levels": [{"charges": "+3/+2", "above_valence_band_eV": 0.91, "below_conduction_band_eV": 0.0, "kind": "shallow donor"}, {"charges": "+2/+1", "above_valence_band_eV": 0.91, "below_conduction_band_eV": 0.0, "kind": "shallow donor"}, {"charges": "+1/0", "above_valence_band_eV": 0.91, "below_conduction_band_eV": 0.0, "kind": "shallow donor"}]}, "ground_state": {"method": "r²SCAN", "program": "our DFT code", "energy_above_hull_meV_per_atom": 54, "magnetic_order": "none"}, "notes_on_the_results": {"notes": ["VASP then ran HSE06 on two of the defect's structures and on the perfect cell, with the atoms held. Those are the states that were stable in r²SCAN or might become so, with any other spin that lay lowest in PBEsol but that neither of the two could hold, and the hybrid hasn't tested any other charge. The valence-band top is the perfect cell's highest level, moved by r²SCAN's step from its k-point to the true top, and the gap of 0.9 eV is HSE06's by our DFT code.", "As the Fermi level rises through the gap, the defect's charge goes from +3 to +2, then +1, then 0. (+3/+2) is shallow: no deeper state of its electron was found, and a hydrogen-like model with a calculated band mass of 0.24 free-electron masses binds it by under 0.01 eV. (+2/+1) is shallow: no deeper state of its electron was found, and a hydrogen-like model with a calculated band mass of 0.24 free-electron masses binds it by under 0.01 eV. (+1/0) is shallow: no supercell had that charge, and a hydrogen-like model with a calculated band mass of 0.24 free-electron masses binds it by under 0.01 eV. No negative state was found to be stable in the gap.", "Counting from the valence-band top, the study from r²SCAN's energies, in the same gap, has (+3/+2) shallow, under 0.01 eV from the conduction-band bottom by a hydrogen-like model; (+2/+1) shallow, under 0.01 eV from the conduction-band bottom by a hydrogen-like model; (+1/0) shallow, under 0.01 eV from the conduction-band bottom by a hydrogen-like model.", "At a charge of +3, it has 4 N at 2.01 Å and 3 Sc at 2.42 Å.", "In HSE06 some of the charge is in a band at a charge of +2, so that state is left out.", "Where Sc has a partly filled d or f shell, its levels are less sure, since its structures and spins come from semilocal functionals, and a hybrid too can misplace such a shell. No run was made at a charge of 0, so a deeper state there isn't ruled out. No run was made at a negative charge, since the search stops where PBEsol shows no level of the defect's own for more electrons, so such a state isn't ruled out.", "These further numbers aren't settled. A state at a charge of +2 isn't counted, since some of the charge is in a band. If it is counted, then by HSE06's own states, at +3 and +2, (+3/+2) lies 0.89 eV inside the conduction band. The energy of so spread an electron depends on the cell. At its one k-point, the perfect crystal's lowest empty level lies 1.41 eV above the conduction-band bottom, and the electron gains up to 0.19 eV by exchange with itself.", "The remaining notes are on the crystal's structure and ground state.", "In r²SCAN, a gap as narrow as this crystal's is often half the real one, or less."], "on_the_method": {"known_error": "This sort of defect wasn't checked systematically, but donors' levels deeper than 0.1 eV were 0.3 eV from measured ones on average, and anion vacancies' 0.5 eV."}}, "run_times": {"this_property": ["Our DFT code, r²SCAN single point (6 atoms, 144 k-points): 7 s on 4 vCPUs (Intel Xeon Platinum 8488C).", "Our DFT code, HSE06 single point with band energies (6 atoms, 243 k-points, bands at 1 k-point): 19 s on 16 vCPUs (AMD EPYC).", "Our DFT code, r²SCAN single point with band energies (6 atoms, 243 k-points, bands at 4 k-points): 4 s on 4 vCPUs (Intel Xeon 6975P-C).", "Our DFT code, r²SCAN DFPT Γ-point phonons, permittivity and Born charges with their ground state (6 atoms, 400 k-points, 1,176-point k-mesh for the density and further k-points of its own for the field's response): 26 s on 16 vCPUs (AMD EPYC).", "pydefect, finite-size charge corrections, 9 runs: 2 to 3 s each on 4 vCPUs, summing to 22 s.", "Its runs, timed or not, include those on the perfect crystal, and the semilocal search for the defect's structures."]}}